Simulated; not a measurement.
{"film": "amorphous Ga–Zn oxide (Ga:Zn = 1:1)", "defect": "one added H", "method": "Plane-wave PAW DFT in VASP 6.6.1, with the potentials In_d, Ga_d_GW, Zn, O and H, at 450 eV, in a periodic amorphous cell of about 72 metal atoms, made self-consistent at the one k-point (¼, ¼, ¼). Each run begins with a rough one in PBEsol, which in a charged cell gives a BRMIX warning, as it starts from neutral atoms. Every run is a single point at a structure that r²SCAN relaxed in our DFT code, in a cell that a learned potential had quenched. A defect's structure is a minimum from a search about one site. It needn't be the lowest there, nor its charge the stable one. The cell has one defect for about 100 O, and a uniform background cancels any charge. Its O are matched to the perfect film's by the least movement, which also names any vacant site, and a distance from the defect is from the nearest of that site and its H. r²SCAN and LAK are meta-GGAs, and HSE06 is a screened hybrid. A shift is a core electron's binding energy, as XPS sees it, less its element's mean in the perfect cell. An initial-state shift has no hole, and is that of the depth of r²SCAN's 1s level, for the metals too. A shift with the hole comes from the cost in total energy of taking an electron from one atom's O 1s, In 3d, Ga 2p or Zn 2p shell and out of the cell, while the valence electrons relax, without spin, and the atoms and the other core electrons are held. That cost less the 1s level's depth is set against its mean over eight O, or two atoms of that metal, drawn at random from the perfect cell, and the difference is added to the initial-state shift. A defect's cell is aligned with the perfect one on the levels of the half of the atoms that lie furthest from the defect. The atoms described are any hydroxyl's O, the nearest metal to any H on metal and, where electrons are trapped, the nearby metal or pair of metals whose spheres gain most s electrons in r²SCAN. Beside an H, those must also match the metals that hold the electrons in our DFT code. If that leaves no O or no metal, the most changed one is added, which is that within 4 Å whose 1s level the defect moves most, up or down. In, Ga and Zn count as bonded to O within 2.65, 2.35 and 2.5 Å, and to H within 2.45, 2.2 and 2.25, and H to O within 1.3.", "film's_making": "The film is modelled by 8 cubic, periodic and stoichiometric cells of 162 atoms, with no surface and no hydrogen of their own. A learned potential cooled each from a melt, at 10 K/ps from 1,900 to 700 K, at no pressure. r²SCAN relaxed the cells to zero pressure, though a cube keeps a shear stress of about 1 GPa, and aged them: it put a vacancy (neutral, and +2) or a proton at each O, or a hydride beside each metal atom, relaxed, undid that and relaxed again, and kept any form that was over 0.04 eV lower with no O–O or metal–metal bond. A wider search can still find lower ones. A sputtered or ALD film isn't made so, and its structure may differ.", "known_errors": "An initial-state shift can have the wrong sign beside a defect: in our first 450 or so defects, r²SCAN's hole added 0.4 to 1.0 eV at a hydroxyl, and took 0.3 to 1.0 eV from a metal with trapped electrons, 0.2 ± 0.1 from a hydride's metal and 0.1 ± 0.2 from an O beside a vacancy. Beside a charged defect that was alone, with no free carriers, the shifts would be roughly 0.2 eV higher for each positive charge and lower for each negative one, which can be 100% of them, and that isn't added. The few drawn atoms leave the zero of the shifts with a hole unsure by about 0.04 eV, or 8% of a shift of 0.5 eV. In five defects' cells, a cutoff of 600 eV or four k-points moved r²SCAN's shifts by at most 0.01 eV, or 2% of their mean size. Between gases, such shifts were within about 5% of those of PySCF with all electrons, though each metal had only two or three gases. No larger cell was tried, and no second code has repeated a film.", "lab_check": "Against hydroxyls' measured O 1s shifts in eight crystalline hydroxides and oxyhydroxides, r²SCAN's were 14% (0.16 eV) off on average, mostly too small, which passes our bar of 25%. LAK's and HSE06's were 12% off. In amorphous InGaZnO₄, ZnGa₂O₄ and ZnAl₂O₄, seven separations of O 1s from a metal's line, less the same in that metal's own oxide, were 92% (0.23 eV) off in r²SCAN, which misses that bar, though the sources themselves scatter by 0.1 to 0.3 eV. The shifts of metal–metal bonds in GaSe and InSe had the right sign and were 33% too small, but are too few for a test. No shift at a vacancy or a hydride was checked.", "series": "XPS shifts: added H atoms in amorphous Ga–Zn oxide (Ga:Zn = 1:1)", "cell": {"name": "cell 2, site 115", "atoms_with_no_defect": "Ga36 Zn36 O90", "side_Å": 12.53, "film's_density_g/cm³": 5.17}, "charge": "−1", "hydrogen_is": "a hydroxyl", "atoms_within_4_Å_of_the_defect_or_described_below,_by_their_numbers_in_this_cell,_xyz_in_Å": "H 162: 0.00 0.00 0.00; O 150: -0.81 0.19 0.51; O 146: 1.60 0.12 -1.09; Zn 49: -1.43 2.03 0.12; Ga 30: 2.45 0.57 0.46; Zn 48: -2.28 -0.65 -0.99; Zn 44: -1.53 -1.17 1.74; Zn 55: 1.14 -2.03 -1.16; O 142: 1.94 -0.37 1.93; O 86: -1.52 -0.55 -2.67; O 115: -0.17 3.17 -0.70; O 157: -2.85 1.31 -1.00; O 75: -0.42 -2.63 2.11; O 122: 2.37 2.39 0.95; Zn 60: 0.73 0.29 3.41; Zn 47: 1.82 -2.55 1.63; O 76: -3.19 -1.42 0.51; Ga 26: 2.42 0.98 -2.51; Zn 50: -0.13 -3.64 0.24; Zn 43: -2.21 1.19 -2.99; O 114: 3.09 -2.41 -0.07; O 83: -2.53 0.10 3.01; O 87: 1.09 1.96 -3.31", "about_this_form": ["A wider search in r²SCAN has since found a lower form at this site and charge.", "In r²SCAN this form's highest filled level lies over the conduction edge or within 0.3 eV of it, so in a larger cell the band may take its electrons.", "Its H is bonded as at charge +1, and metals nearby trap the two further electrons. Except in Ga-rich films with no In, such forms nearly always lie over their site's form at +1 in HSE06, even with the Fermi level at the conduction edge.", "The film doesn't go back once this defect is undone, so its changes include a lasting rearrangement."], "atoms": [{"line": "O 1s of atom 150", "is": "a hydroxyl's O", "neighbours_(and_how_many_O_each_metal_has)": "Zn at 1.97 Å (4 O), Zn at 1.98 Å (4 O), Zn at 2.26 Å (4 O); H at 0.973 Å", "from_the_defect_Å": 0.97, "in_the_perfect_film": "Ga at 1.87 Å (4 O), Zn at 1.97 Å (4 O), Zn at 1.98 Å (4 O), Zn at 2.33 Å (4 O)", "moved_from_there_Å": 0.33, "initial-state_shift_in_r²SCAN_eV": 0.69, "of_which_the_change_from_the_perfect_film_eV": 0.5, "shift_with_the_hole_eV": {"r²SCAN": 1.22, "LAK": 1.33, "HSE06": 1.21}}, {"line": "Zn 2p of atom 55", "is": "a metal with a share of the trapped electrons", "neighbours": "O at 2.01, 2.20 and 2.27 Å; nearest metal Zn at 2.49 Å", "from_the_defect_Å": 2.59, "in_the_perfect_film": "O at 1.92, 1.93, 1.99 and 2.32 Å; nearest metal Zn at 2.89 Å", "moved_from_there_Å": 1.12, "s_electrons_gained_in_r²SCAN": 0.1, "initial-state_shift_in_r²SCAN_eV": 0.45, "of_which_the_change_from_the_perfect_film_eV": -0.03, "shift_with_the_hole_eV": {"r²SCAN": -0.33, "LAK": -0.36, "HSE06": -0.42}}, {"line": "Zn 2p of atom 50", "is": "a metal with a share of the trapped electrons", "neighbours": "O at 1.94, 2.08 and 2.14 Å; nearest metal Zn at 2.49 Å", "from_the_defect_Å": 3.65, "in_the_perfect_film": "O at 1.88, 1.94 and 1.99 Å; nearest metal Ga at 3.04 Å", "moved_from_there_Å": 1.41, "s_electrons_gained_in_r²SCAN": 0.06, "initial-state_shift_in_r²SCAN_eV": 0.07, "of_which_the_change_from_the_perfect_film_eV": -0.63, "shift_with_the_hole_eV": {"r²SCAN": -0.7, "LAK": -0.8, "HSE06": -0.79}}], "other_atoms_within_4_Å": {"columns": "the atom (and its neighbours), its distance from the defect in Å, its initial-state shift in r²SCAN, and the change in that from the perfect film, in eV", "rows": ["O 146 (Ga2Zn) 1.93 0.30 0.23", "Zn 49 (4 O) 2.49 0.07 -0.02", "Ga 30 (4 O) 2.55 0.34 0.16", "Zn 48 (4 O) 2.57 0.20 -0.16", "Zn 44 (4 O) 2.59 0.54 0.13", "O 142 (GaZn3) 2.76 0.41 0.13", "O 86 (Zn3) 3.12 -0.76 -0.14", "O 115 (Ga2Zn) 3.25 0.04 -0.30", "O 157 (GaZn3) 3.30 -0.03 -0.09", "O 75 (GaZn3, was GaZn2) 3.40 -0.25 0.17", "O 122 (Ga3) 3.50 0.90 0.04", "Zn 60 (4 O) 3.50 0.37 0.09", "Zn 47 (5 O, was 4 O) 3.53 -0.11 0.04", "O 76 (GaZn3) 3.53 0.44 -0.01", "Ga 26 (4 O) 3.62 0.11 0.01", "Zn 43 (4 O) 3.90 -0.19 -0.01", "O 114 (GaZn3, was GaZn2) 3.92 -0.33 -0.26", "O 83 (Ga2Zn2) 3.93 0.68 0.08", "O 87 (Ga3) 4.00 0.06 -0.19"]}, "initial-state_shifts_in_r²SCAN_of_the_cell's_89_O_other_than_a_hydroxyl's": {"mean_change_from_the_perfect_film_of_the_11_within_4_Å_eV": -0.03, "greatest_eV": {"here": 0.9, "at_the_same_sites_in_the_perfect_film": 0.87}, "number_over_+0.8_eV": {"here": 1, "at_the_same_sites_in_the_perfect_film": 2}}, "rough_addition_to_the_shifts_beside_the_defect_if_it_were_alone,_with_no_background_or_free_carriers,_as_a_point_charge_in_the_film's_calculated_static_permittivity_eV": -0.25, "mean_seconds_for_one_hole_on_16_vCPUs,_with_the_last_two_starting_from_r²SCAN's_orbitals": {"the start in PBEsol": 213, "r²SCAN": 236, "LAK": 255, "HSE06": 2238}, "run_times": ["r²SCAN ground state, with core levels and field gradients, in VASP, 2 runs (162 to 163 atoms): 385 to 400 s each on 16 vCPUs (AMD EPYC, Intel Xeon).", "single points with a core hole in r²SCAN, then LAK, then HSE06, in VASP, 3 runs (163 atoms): 2,425 to 3,271 s each on 16 vCPUs (AMD EPYC, Intel Xeon).", "LAK ground state, with core levels and field gradients, in VASP (163 atoms): 404 s on 16 vCPUs (AMD EPYC).", "HSE06 ground state, with core levels and field gradients, in VASP (163 atoms): 3,118 s on 16 vCPUs (AMD EPYC)."]}